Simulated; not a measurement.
{"material": "amorphous Hf₈₅Si₁₅ oxynitride with 50% N", "nominal_atomic_percent": {"Hf": 32.69, "N": 30.77, "O": 30.77, "Si": 5.77}, "how_its_cells_were_made": "The learned potential PET-MAD-S 1.6 cooled 6 melts of about 104 atoms (starting temperature 4400 to 4500 K) at 97 to 99 K/ps, with its pressure corrected to DFT's, to 45% of their starting temperature, and then to 300 K in a few ps. VASP, in r²SCAN+rVV10 without spin, then relaxed each glass's atoms and volume at 0 K. Springs kept the hot anions from pairing. So fast a quench leaves more disorder than a real glass has, and the composition may really crystallise or unmix.", "cells": 6, "density": {"method": "The volume that VASP's r²SCAN+rVV10 gave after the learned potential's quench.", "known_error": "It was 4% from the measured density (root mean square) in 45 oxide glasses and dense films.", "g_per_cm3": 9.2}, "thermal_conductivity": {"method": "Calculated by the harmonic theory of Allen and Feldman, in r²SCAN+rVV10 without spin, by our plane-wave PAW DFT code. That relaxed each cell's atoms again at its volume, to 0.003 eV/Å, and found its force constants by perturbation theory, at 500 eV and Γ. They were interpolated to 4×4×4 wavevectors, with the long-ranged forces of the Born charges. A mode's diffusivity sums its couplings to the others by the heat flux, and we gave that sum's delta function a Gaussian's standard deviation of 1.2 meV, which is four spacings of the lower half of the modes. The modes have Bose–Einstein statistics, and the structure is frozen at every temperature. Anharmonicity, the long free paths of sound waves, any electrons' heat and a film's interfaces are left out.", "known_error": "It usually reads low, and it failed its check on films. For about 55 bulk oxide glasses at room temperature, it gave a median 0.8 of the measured value, and 0.65 to 1.1 for eight in ten. About a quarter of those were measured as diffusivities, which we multiplied by our own heat capacities. For 19 oxide and nitride films the median was 0.8 too, but that range was 0.5 to 1.6, and it predicted the changes between one laboratory's films no better than assuming none. In–Zn and In–Ga–Zn oxides read 0.45 to 0.75, and no oxide of Hf or Zr could be checked. Other temperatures are nearly unchecked, and the cold values can be much lower still, as Si₃N₄'s was at 100 K.", "numerical_tests": "In tests on three to fourteen oxide cells each, other k-points, a higher cutoff or HSE06 moved the value at 300 K by under 2%. Twice the atoms moved Al₂O₃'s by 2%, and SiO₂'s by −1 ± 8%. VASP's force constants, with our own sum, agreed within 3% in two cells.", "cautions": ["Some of these results are doubtful; see the notes after them."], "at_300_k_w_per_m_k": 0.761, "its_standard_error_over_the_cells": 0.01, "by_cell_at_300_k_w_per_m_k": {"1": 0.713, "2": 0.769, "3": 0.758, "4": 0.777, "5": 0.805, "6": 0.743}, "thermal_diffusivity_at_300_k_mm2_per_s": 0.316, "by_temperature_w_per_m_k": {"100 K": 0.381, "150 K": 0.515, "200 K": 0.621, "250 K": 0.701, "300 K": 0.761, "400 K": 0.837, "500 K": 0.881, "600 K": 0.908}, "notes_on_the_results": {"cautions": ["In cells 4 and 6, the Bragg reflections are near or over our limit for a glass, so there may be some crystalline order."]}}, "minimum_thermal_conductivity": {"method": "Cahill and Pohl's formula, for comparison, with the speeds of sound from Voigt's averages of VASP's r²SCAN+rVV10 elastic constants. For those a learned potential proposed how the ions follow a strain.", "known_error": "For about 75 oxides and nitrides, the value at 300 K was a median 1.0 times the measured one, and 0.7 to 1.6 for eight in ten. Such cells' Young's moduli average about a fifth under the measured ones, so the speeds are probably a tenth low.", "longitudinal_and_transverse_speeds_km_per_s": [4.99, 2.58], "at_300_k_w_per_m_k": 0.94, "at_high_temperature_w_per_m_k": 1.0}, "thermodynamics": {"method": "Our harmonic sums over the same r²SCAN+rVV10 modes of our DFT code, at constant volume.", "known_error": "They weren't checked against measurements. They leave out anharmonicity, expansion, the glass transition and the configurational entropy.", "heat_capacity_j_per_g_k": {"100 K": 0.112, "150 K": 0.163, "200 K": 0.204, "250 K": 0.237, "300 K": 0.262, "400 K": 0.295, "500 K": 0.315, "600 K": 0.327}, "vibrational_entropy_at_300_k_j_per_k_and_mole_of_atoms": 19.6, "zero_point_energy_mev_per_atom": 73.5}, "vibrations": {"method": "Our sums over the same harmonic r²SCAN+rVV10 modes and Allen–Feldman diffusivities of our DFT code, with the cells pooled. A participation ratio is 1 where all atoms share a mode's energy equally.", "known_error": "They weren't checked against measurements. In four cells of various glasses, VASP's wavenumbers agreed within about 5 cm⁻¹ (root mean square). So small a cell describes the lowest band poorly, and overstates a localised mode's participation ratio.", "columns": ["per cent of the modes", "their mean diffusivity in mm²/s", "per cent of the conductivity at 300 K", "their mean participation ratio at Γ", "per cent of the infrared intensity at Γ, by the Born charges of every cell"], "by_wavenumber_per_cm": {"0 to 100": [10.2, 0.516, 22.8, 0.22, 1.0], "100 to 200": [19.5, 0.338, 27.5, 0.26, 3.6], "200 to 300": [12.2, 0.218, 10.4, 0.29, 12.9], "300 to 400": [11.7, 0.285, 11.5, 0.29, 21.5], "400 to 500": [12.5, 0.293, 11.0, 0.3, 19.6], "500 to 600": [12.2, 0.291, 9.0, 0.28, 16.7], "600 to 700": [7.8, 0.289, 4.6, 0.25, 7.9], "700 to 800": [6.2, 0.205, 2.1, 0.17, 5.9], "800 to 900": [4.5, 0.137, 0.8, 0.1, 5.5], "900 to 1000": [2.4, 0.104, 0.2, 0.06, 3.9], "1000 to 1100": [0.8, 0.037, 0.0, 0.03, 1.4], "1100 to 1200": [0.1, 0.023, 0.0, 0.01, 0.2]}}, "dielectric_response": {"method": "Perturbation theory in r²SCAN+rVV10 by our DFT code, on a shifted 2×2×2 mesh, with the ions' part from the harmonic modes at Γ. One soft mode can dominate that part in a cell, so these are medians over every cell.", "known_error": "These weren't themselves checked against measurements. In 356 oxide cells both constants were a median 2% above those of a method in VASP, whose static constant erred by about 25% against measured oxides. That one was 1.6 to 1.8 times too high for five of nine films with much La or Zr, and only 0.4 to 0.6 of the four highest measured constants, those of Nb₂O₅, SrTa₂O₆, LaLuO₃ and a bismuth borate.", "electronic_dielectric_constant": 5.66, "static_dielectric_constant": 24.6, "mean_born_charges_e": {"Hf": 4.87, "N": -3.17, "O": -2.65, "Si": 3.44}}, "run_times": ["r²SCAN+rVV10 relaxation, perturbation theory with a field and Allen–Feldman sums in our DFT code, 6 runs (104 atoms): 835 to 1,275 s each on 16 vCPUs (AMD EPYC)."]}